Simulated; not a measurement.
{"material": "amorphous Ti₀.₆Nb₀.₄O₂.₂ on GaN", "family": "amorphous insulators on GaN and silicon carbide", "design": {"channel": "GaN", "host": "Ti", "guest": "Nb", "share": 0.4, "nitrogen": 0}, "what": "one cell of amorphous Ti₀.₆Nb₀.₄O₂.₂", "formula": "Nb12Ti18O66", "method": "Quenched from the melt with the learned potential PET-MAD, which also gave the vibrations, and relaxed with its cell in r²SCAN (our DFT code). The gap with vibrations is from one snapshot, so its difference from the gap at rest is noisy. A gap is at Γ. It passes over one filled level for every 20 anions, and up to as many empty ones that are spread over fewer than ten atoms. The optical permittivity is from r²SCAN in VASP.", "check_against_measurements": {"summary": "Barriers for holes were compared with 18 photoemission values from three groups, mostly of simple oxides on GaN. A change of insulator within one group's values was 0.63 eV off, against 1.03 eV for predicting no change, but among the metal oxides alone it was hardly better than predicting no change. Barriers for electrons failed the same check (1.6 eV off, no better than no change), and oxynitrides, the interface's own dipole and the other properties are unchecked.", "properties": {"barrier for holes": {"bar": "missed, with an error in a change of 0.63 eV, where 0.5 was allowed and predicting no change gives 1.03", "least_change_taken_as_resolved": "0.65 eV"}}, "failed": {"barrier for electrons": "an error in a change of 1.63 eV, against a bar of 0.50 and 1.60 for predicting no change"}}, "known_limit": "Against 12 measured cases on GaN and SiC, ten of this method's conduction edges were within about 0.8 eV, as often high as low. MgO's was about 3 eV too low, and that of an oxide of Al and Ti 1.5 eV too high. So a change in the barrier for electrons between insulators was no better than predicting none.", "caveats": ["By our own rule, a cell is partly crystallised if its cations' strongest Bragg peak is over half a perfect crystal's. Glassy ones have 0.15 to 0.4 of it, and some lie between.", "The hybrid's gaps of these glasses can miss those of real films by about 2 eV either way. Silica's is 9.9 eV against a measured 8.9 (Afanas'ev and Stesmans, 2000), and MgO's barriers on GaN are 2.3 eV for holes and 0.1 for electrons, against a measured 1.2 and 2.8 (Supardan and colleagues, 2019)."], "quench_ps": 14.4, "partly_crystallised": false, "density_g_cm3": 3.497, "optical_permittivity_zz": 4.207, "gap_ev": {"r2scan": 3.39, "hse06": 4.517, "dielectric_dependent_pbe0": 5.167, "dielectric_dependent_pbe0_with_vibrations": 4.813}, "cations": {"Nb": {"anions_around": 5.5, "median_bond_angstrom": 1.956}, "Ti": {"anions_around": 5.278, "median_bond_angstrom": 1.888}}, "largest_force_left_ev_angstrom": 0.038, "structure_from_learned_potential": {"lattice_angstrom": [[11.342, 0.0, 0.0], [0.0, 11.342, 0.0], [0.0, 0.0, 11.342]], "sites_fractional": [["Nb", 0.6393, 0.6259, 0.6726], ["O", 0.031, 0.5563, 0.9371], ["Nb", 0.5245, 0.5122, 0.4635], ["O", 0.9647, 0.4362, 0.1558], ["O", 0.589, 0.5308, 0.8056], ["O", 0.9446, 0.1783, 0.08], ["Nb", 0.4554, 0.1463, 0.6974], ["Nb", 0.848, 0.9965, 0.6434], ["Ti", 0.1258, 0.37, 0.6591], ["Ti", 0.0576, 0.5623, 0.1324], ["Ti", 0.2068, 0.5326, 0.9083], ["Ti", 0.4296, 0.3777, 0.8992], ["Ti", 0.9214, 0.5229, 0.5624], ["O", 0.128, 0.5689, 0.2883], ["O", 0.7888, 0.874, 0.0562], ["O", 0.7311, 0.3045, 0.1555], ["O", 0.2051, 0.8242, 0.642], ["O", 0.9781, 0.701, 0.1473], ["Nb", 0.0616, 0.8035, 0.7674], ["O", 0.3184, 0.2922, 0.9796], ["O", 0.7795, 0.8894, 0.5367], ["O", 0.7414, 0.7749, 0.2582], ["O", 0.0704, 0.4714, 0.5079], ["O", 0.3803, 0.1403, 0.5549], ["O", 0.1847, 0.3981, 0.8145], ["O", 0.5686, 0.9574, 0.1775], ["Ti", 0.5186, 0.87, 0.8291], ["O", 0.8068, 0.0463, 0.2274], ["O", 0.2048, 0.5464, 0.0675], ["Ti", 0.8373, 0.0488, 0.0759], ["O", 0.389, 0.2945, 0.7674], ["O", 0.991, 0.6667, 0.7084], ["O", 0.6162, 0.5263, 0.3202], ["O", 0.2639, 0.3655, 0.3226], ["O", 0.2364, 0.9904, 0.0936], ["Ti", 0.8901, 0.2971, 0.1807], ["O", 0.4791, 0.1974, 0.118], ["O", 0.5892, 0.233, 0.6728], ["O", 0.7945, 0.574, 0.6765], ["O", 0.623, 0.5477, 0.0789], ["Ti", 0.686, 0.5051, 0.9318], ["O", 0.4667, 0.6033, 0.5976], ["O", 0.2496, 0.6207, 0.5241], ["O", 0.4288, 0.7746, 0.7399], ["Nb", 0.3351, 0.2732, 0.1767], ["O", 0.6537, 0.6804, 0.4996], ["O", 0.8853, 0.6511, 0.4599], ["Nb", 0.5078, 0.5554, 0.1989], ["O", 0.4119, 0.9175, 0.9346], ["O", 0.9254, 0.8789, 0.3367], ["Ti", 0.2639, 0.9796, 0.9336], ["O", 0.4152, 0.4273, 0.1493], ["O", 0.8463, 0.3937, 0.519], ["O", 0.1287, 0.2212, 0.7023], ["O", 0.3926, 0.5556, 0.3561], ["O", 0.661, 0.7676, 0.7517], ["O", 0.2075, 0.6481, 0.7889], ["Ti", 0.6231, 0.2306, 0.0634], ["O", 0.5325, 0.0043, 0.7404], ["O", 0.2521, 0.3647, 0.5454], ["O", 0.8173, 0.4262, 0.8911], ["O", 0.6328, 0.4457, 0.5739], ["Ti", 0.779, 0.8113, 0.8886], ["O", 0.9208, 0.2309, 0.3198], ["Ti", 0.1118, 0.0818, 0.1168], ["Ti", 0.9036, 0.8324, 0.1847], ["O", 0.9419, 0.8089, 0.8846], ["O", 0.4732, 0.3528, 0.4458], ["Nb", 0.2116, 0.5038, 0.4081], ["O", 0.4902, 0.7193, 0.1777], ["O", 0.3199, 0.0917, 0.8095], ["Nb", 0.9432, 0.0613, 0.3469], ["O", 0.6132, 0.8123, 0.9594], ["Nb", 0.7212, 0.2834, 0.5674], ["Nb", 0.3014, 0.7003, 0.6617], ["O", 0.3605, 0.1747, 0.3089], ["O", 0.1807, 0.2299, 0.1463], ["Ti", 0.346, 0.2625, 0.4445], ["O", 0.9806, 0.4406, 0.7097], ["O", 0.7066, 0.1105, 0.0005], ["O", 0.3706, 0.5224, 0.902], ["O", 0.688, 0.2157, 0.4375], ["O", 0.9969, 0.9354, 0.692], ["O", 0.7867, 0.6408, 0.9052], ["Ti", 0.7791, 0.7608, 0.4285], ["O", 0.1737, 0.8634, 0.8819], ["O", 0.0913, 0.0643, 0.2847], ["O", 0.8067, 0.1566, 0.6517], ["Ti", 0.9154, 0.5436, 0.8281], ["Ti", 0.2219, 0.2212, 0.8442], ["Nb", 0.6204, 0.8243, 0.1349], ["O", 0.786, 0.9465, 0.7932], ["O", 0.5845, 0.3472, 0.9514], ["O", 0.95, 0.0586, 0.5051], ["O", 0.9857, 0.9568, 0.1041], ["O", 0.1441, 0.12, 0.9396]]}, "structure_after_r2scan": {"lattice_angstrom": [[11.438, -0.016, 0.15], [-0.016, 11.168, 0.292], [0.15, 0.292, 11.281]], "sites_fractional": [["Nb", 0.6463, 0.6328, 0.6686], ["O", 0.0338, 0.5096, 0.9296], ["Nb", 0.4802, 0.5054, 0.4918], ["O", 0.9586, 0.4438, 0.1691], ["O", 0.5819, 0.5362, 0.8174], ["O", 0.9405, 0.1939, 0.0755], ["Nb", 0.4672, 0.1439, 0.6988], ["Nb", 0.8617, 0.0053, 0.6312], ["Ti", 0.099, 0.3541, 0.6596], ["Ti", 0.0658, 0.5624, 0.1616], ["Ti", 0.2007, 0.5117, 0.9163], ["Ti", 0.4426, 0.4056, 0.8626], ["Ti", 0.9264, 0.543, 0.5699], ["O", 0.1238, 0.5678, 0.3117], ["O", 0.7945, 0.8779, 0.0492], ["O", 0.7167, 0.305, 0.1554], ["O", 0.2008, 0.7564, 0.6275], ["O", 0.9885, 0.7049, 0.1438], ["Nb", 0.0665, 0.7865, 0.7611], ["O", 0.3112, 0.3534, 0.9564], ["O", 0.7861, 0.9213, 0.5186], ["O", 0.7515, 0.7793, 0.2569], ["O", 0.0806, 0.4948, 0.5379], ["O", 0.3809, 0.1211, 0.5649], ["O", 0.18, 0.4004, 0.7841], ["O", 0.5792, 0.9657, 0.1683], ["Ti", 0.5142, 0.8585, 0.8353], ["O", 0.8085, 0.0465, 0.2228], ["O", 0.2004, 0.5463, 0.0728], ["Ti", 0.8373, 0.0609, 0.0708], ["O", 0.3994, 0.3045, 0.7513], ["O", 0.9861, 0.6425, 0.7141], ["O", 0.5893, 0.5239, 0.3529], ["O", 0.2585, 0.3635, 0.3139], ["O", 0.2239, 0.9741, 0.0884], ["Ti", 0.8768, 0.304, 0.1772], ["O", 0.4643, 0.1946, 0.1024], ["O", 0.601, 0.2303, 0.6728], ["O", 0.7914, 0.5623, 0.682], ["O", 0.6277, 0.5544, 0.0953], ["Ti", 0.6816, 0.5093, 0.9458], ["O", 0.4808, 0.6312, 0.6059], ["O", 0.3055, 0.5314, 0.565], ["O", 0.4106, 0.7793, 0.7476], ["Nb", 0.3382, 0.2767, 0.1761], ["O", 0.6778, 0.7083, 0.5106], ["O", 0.9029, 0.6742, 0.4667], ["Nb", 0.5074, 0.5578, 0.2159], ["O", 0.4082, 0.9027, 0.9439], ["O", 0.9341, 0.8823, 0.3281], ["Ti", 0.2669, 0.9773, 0.9287], ["O", 0.4223, 0.4317, 0.1569], ["O", 0.8473, 0.4203, 0.508], ["O", 0.1396, 0.2026, 0.7134], ["O", 0.373, 0.5601, 0.3553], ["O", 0.6598, 0.77, 0.7538], ["O", 0.1889, 0.6557, 0.8253], ["Ti", 0.6164, 0.2319, 0.0603], ["O", 0.5382, 0.9993, 0.749], ["O", 0.197, 0.3177, 0.5157], ["O", 0.8046, 0.4147, 0.9164], ["O", 0.615, 0.4543, 0.5802], ["Ti", 0.7859, 0.8119, 0.8857], ["O", 0.908, 0.2322, 0.3171], ["Ti", 0.1145, 0.0844, 0.1014], ["Ti", 0.9088, 0.8357, 0.1761], ["O", 0.9484, 0.7986, 0.8805], ["O", 0.4331, 0.3454, 0.4798], ["Nb", 0.218, 0.4831, 0.4191], ["O", 0.4957, 0.7258, 0.1895], ["O", 0.3448, 0.1054, 0.8292], ["Nb", 0.9504, 0.0643, 0.3419], ["O", 0.6188, 0.81, 0.9623], ["Nb", 0.7263, 0.305, 0.5591], ["Nb", 0.3134, 0.6612, 0.691], ["O", 0.3615, 0.1695, 0.3116], ["O", 0.1945, 0.2322, 0.1299], ["Ti", 0.3245, 0.2331, 0.4515], ["O", 0.9569, 0.4076, 0.7163], ["O", 0.7059, 0.1204, 0.9937], ["O", 0.358, 0.5416, 0.8297], ["O", 0.6793, 0.2518, 0.4305], ["O", 0.9997, 0.911, 0.6685], ["O", 0.7903, 0.6358, 0.9034], ["Ti", 0.7949, 0.7818, 0.4242], ["O", 0.1755, 0.8876, 0.8458], ["O", 0.094, 0.0753, 0.2734], ["O", 0.8195, 0.1676, 0.6303], ["Ti", 0.9116, 0.5188, 0.8344], ["Ti", 0.2344, 0.2345, 0.8356], ["Nb", 0.6265, 0.8274, 0.136], ["O", 0.8001, 0.9477, 0.785], ["O", 0.5738, 0.3558, 0.9536], ["O", 0.9767, 0.0667, 0.4982], ["O", 0.9859, 0.9675, 0.0918], ["O", 0.1537, 0.1286, 0.9377]]}, "run_times": ["r²SCAN and HSE06 on the channel's crystal in our DFT code (4 atoms): 11 s on 16 vCPUs (Intel Xeon).", "melt, quench and vibrations of the glass with PET-MAD, 6 runs (96 atoms): 1,550 to 1,651 s each on 4 vCPUs (AMD EPYC).", "r²SCAN relaxation of the glass in our DFT code, 6 runs (96 atoms): 234 to 542 s each on 16 vCPUs (AMD EPYC).", "levels of the glass in our DFT code, once with HSE06 and twice with dielectric-dependent PBE0, 6 runs (96 atoms): 279 to 1,022 s each on 16 vCPUs (AMD EPYC, Intel Xeon).", "melt and quench of the insulator on the channel with PET-MAD, 10 runs (289 atoms): 921 to 1,795 s each on 16 vCPUs (AMD EPYC).", "r²SCAN relaxation of the stack in our DFT code, 10 runs (379 atoms): 476 to 1,915 s each on 16 vCPUs (AMD EPYC, Intel Xeon)."]}